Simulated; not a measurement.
{"formula": "La3Co2Al3", "space_group": "C2/m", "property": "plasma frequency and Fermi velocity", "method": {"name": "r²SCAN", "program": "The DFT code and BoltzTraP2 26.3.1", "known_error": "In our tests on 28 metals, its plasma frequencies missed the measured ones by 13% in the median and were mostly too high, most of all in the magnets Fe and FeSn, at 1.7 and 2.6 times the measured."}, "notes": ["BoltzTraP2 interpolated the bands from 947 irreducible k-points. The sums over the Fermi surface are at 300 K, without spin–orbit coupling. The plasma frequency is Drude's, unscreened. All electrons are taken to have one mean free path λ, which isn't calculated. Correlations that make electrons heavier are left out.", "The remaining notes are on the crystal's structure and ground state.", "r²SCAN puts the magnetic metals Cr, Fe and Co too low in energy beside many of their compounds, so one that has been made can seem unstable, most of all where that element is among its competing phases."], "values": {"plasma_frequency_eV": 2.38, "rms_fermi_velocity_1e5_m_per_s": 3.16, "resistivity_times_mean_free_path_1e-16_ohm_m2": 28.7, "lowest_plasma_frequency_eV": 1.86, "highest_plasma_frequency_eV": 2.7, "resistivity_times_mean_free_path_along_best_axis_1e-16_ohm_m2": 22.3, "resistivity_times_mean_free_path_along_worst_axis_1e-16_ohm_m2": 43.4}, "structure": {"cell": {"a": 16.234, "b": 4.485, "c": 4.967, "beta": 99.83}, "sites": [["La", "2a", 0, 0, 0], ["La", "4i", 0.1651, 0, 0.5571], ["Co", "4i", 0.2081, 0, 0.0708], ["Al", "2d", 0, 0.5, 0.5], ["Al", "4i", 0.3526, 0, 0.9735]], "relaxed_in": "r²SCAN", "starting_structure": "a calculated one from the Open Quantum Materials Database"}, "ground_state": {"method": "r²SCAN", "program": "dft", "energy_above_hull_meV_per_atom": 60, "magnetic_order": "none"}, "notes_on_the_results": {"notes": ["The plasma frequency is 2.70 eV along c, 2.50 normal to the bc plane and 1.86 along b, with a root mean square of 2.38. On their own k-mesh, these sums have 0.48 states per eV and atom at the Fermi level.", "The resistivity times λ is 22.3 × 10⁻¹⁶ Ω m² at 11° from c, 27.1 at 11° from the normal to the bc plane and 43.4 along b, with a harmonic mean of 28.7."]}, "run_times": {"this_property": ["r²SCAN single point with band energies, 4 runs (8 atoms, 280 k-points): from 25 s to 43 s (both of those: bands at 320 k-points) on 4 vCPUs (Intel Xeon), summing to 2.1 min.", "r²SCAN single point with band energies (8 atoms, 280 k-points, bands at 947 k-points): 4 s on one H100 GPU.", "BoltzTraP2, band interpolation and Boltzmann transport, 3 runs (8 atoms): from 3 s (5 bands, 128 irreducible k-points) to 5 s (6 bands, 947 irreducible k-points) on 4 vCPUs (Intel Xeon), summing to 11 s.", "Together these used 9.1 vCPU-minutes and 4 s of an H100."]}}